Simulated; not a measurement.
{"formula": "Rb2PbUS4", "space_group": "P2/m", "property": "magnetic ordering temperature, exchange couplings and magnons", "method": {"name": "r²SCAN+rVV10 fit to collinear orders' energies, with a classical Monte Carlo", "program": "The DFT code and UppASD 6.0.2", "known_error": "Our tests had too few crystals with such spins to give its error."}, "notes": ["These values belong to the calculated collinear order, which may well not be the real one, and another order would have others.", "The couplings are from the energies of collinear orders, with the relaxed crystal held. 16 runs were made, in cells of up to 32 atoms. The k-meshes have 20 to 48 points.", "The Curie–Weiss temperature is much rougher than an ordering temperature, and can have the wrong sign where couplings compete.", "With the same couplings, quantum spins S would have mean-field and Curie–Weiss temperatures (S + 1)/S times as large as these classical ones.", "The remaining notes are on the crystal's structure and ground state.", "A partly filled 5f shell has several states in r²SCAN, and a calculation can end in one that is up to 0.1 eV per atom above the lowest, with another gap and another ranking of the magnetic orders.", "The ground state's moments on uranium are the spins alone, without the orbital moments that spin–orbit coupling brings. The real moments on uranium, and their order, may be quite different, or they may vanish.", "r²SCAN puts the filled 5f levels of uranium too high and the empty ones too low, so the real gap may be much wider than r²SCAN's.", "r²SCAN+rVV10 can choose the wrong magnetic order, or give one to a crystal that really has none."], "caution": "Some of these results are doubtful; see the notes after them.", "values": {"neel_temperature_K": null}, "structure": {"cell": {"a": 7.327, "b": 4.194, "c": 7.891, "beta": 107.41}, "sites": [["Rb", "1a", 0, 0, 0], ["Rb", "1e", 0.5, 0.5, 0], ["Pb", "1f", 0, 0.5, 0.5], ["U", "1g", 0.5, 0, 0.5], ["S", "2m", 0.2623, 0, 0.6996], ["S", "2n", 0.2873, 0.5, 0.3047]], "relaxed_in": "r²SCAN+rVV10", "starting_structure": "a calculated one from the Alexandria database"}, "ground_state": {"method": "r²SCAN+rVV10", "program": "dft", "energy_above_hull_meV_per_atom": 0, "magnetic_order": "antiferromagnetic", "kind_of_order_is_decided_in_this_method": false}, "notes_on_the_results": {"notes": ["Because of the f moments of U, none of the figures below is given as a value.", "They are fitted to E = −Σ J e·e over pairs of unit vectors, so a positive J favours parallel spins. There are 5 couplings, out to 8.4 Å, which take in those of longer bonds. Of the couplings, 1 is too small to tell from none, and taken as none. The fit misses the energies by 0.02 meV per spin, where those energies span 12 meV per spin. The spins are U 2.0 μB, by the orders' net moments. Spin–orbit coupling is left out, and the functional describes the f moments of U badly, so what follows may be far from the truth.", "The chief couplings in meV, each with the first atom's number of such neighbours and how their spins lie: U–U +5.87 (2 at 4.19 Å, parallel), −0.15 (2 at 7.33 Å, opposed), +0.10 (2 at 8.39 Å, parallel), −0.07 (4 at 8.44 Å, opposed).", "All of one atom's couplings add up to: U +12.5 meV. In such a sum each counts as positive where it favours this order. In the model, parallel spins lie 0.59 meV per spin above this order, with the structure held.", "In the model this order is stable against every small turn, so no spiral, canting or other order lies lower.", "In a classical Monte Carlo (UppASD) it orders at 8.9 K, against 48 K in mean field. In one direction its order has next to no stiffness, since its layers or chains are hardly coupled or since couplings cancel, and a lone layer or chain of such spins never quite orders. So the Monte Carlo's figure is only an estimate: the temperature at which the order spreads across the finite sample that was simulated, or across one of its layers. Whether and where the real crystal orders would depend on its anisotropy and on quantum fluctuations, which are left out. The Curie–Weiss temperature is +44 K for these classical spins.", "Magnons, by UppASD's linear spin-wave theory without anisotropy: their band is 24 meV wide, and long waves travel at 1.8 km/s in the fastest direction. The long waves' speed in the slowest direction couldn't be settled.", "The remaining notes are on the crystal's structure and ground state.", "The magnetic order is undecided, since the lowest states are too close to rank with confidence."]}, "run_times": {"this_property": ["r²SCAN+rVV10 single point, 16 runs (spin-polarised): from 7 s (16 atoms, 48 k-points) to 52 s (32 atoms, 24 k-points) on 16 vCPUs, summing to 5.4 min.", "UppASD, classical Heisenberg Monte Carlo temperature scan with the model's ground state and spin waves (2 spins and 10 couplings per cell, supercells of some thousands of spins): 19 s on 16 vCPUs (AMD EPYC).", "Together these used 91 vCPU-minutes."]}}